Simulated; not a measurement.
{"formula": "Sr2AcRuO6", "space_group": "P2_1/c", "property": "electric field gradients and quadrupole couplings", "method": {"name": "r²SCAN", "program": "dft", "known_error": "In our tests on 74 crystals, none a known magnet or with a U, 83 quadrupole couplings lay typically 10% from the measured ones, but small ones can be far off, and in four salts with nearly degenerate d orbitals Fe's Mössbauer splittings were mostly 1.6 to 3 times too large."}, "notes": ["The gradients are for atoms at rest. Vzz is the tensor's principal value of largest size. A coupling is the size of eQVzz/h, for the isotope's tabulated quadrupole moment Q (Stone, IAEA, INDC(NDS)-0833, 2021). A site's number counts its element's sites in the structure's order.", "We haven't compared a gradient at Ac with measurement, so the known error doesn't cover it.", "The gradients are those of the magnetic state, whose order, uneven filling of the orbitals or slight distortion can give a site a gradient or an asymmetry that the structure's symmetry forbids. Where it makes a site's atoms differ, the largest is given. An NQR line leaves out the hyperfine field of that order, which would split it.", "The values leave out spin–orbit coupling.", "The remaining notes are on the crystal's structure and ground state.", "The magnetic orders were compared without spin–orbit coupling, which is strong on Ru, and can change which is lowest.", "r²SCAN can choose the wrong magnetic order, or give one to a crystal that really has none."], "caution": "Some of these results are doubtful; see the notes after them.", "structure": {"cell": {"a": 5.893, "b": 6.098, "c": 10.221, "beta": 124.25}, "sites": [["Sr", "4e", 0.265, 0.0499, 0.7484], ["Ac", "2a", 0, 0, 0], ["Ru", "2d", 0.5, 0, 0.5], ["O", "4e", 0.1779, 0.0443, 0.2814], ["O", "4e", 0.2814, 0.6793, 0.0494], ["O", "4e", 0.3916, 0.2339, 0.0633]], "relaxed_in": "r²SCAN", "starting_structure": "a calculated one from the Alexandria database"}, "values": {"sites": {"Sr": {"Vzz_1e21_V_per_m2": -5.71, "asymmetry": 0.5, "isotope": "87Sr", "quadrupole_coupling_size_MHz": 42.1, "highest_NQR_line_MHz": 6.87}, "Ac": {"Vzz_1e21_V_per_m2": 12.1, "asymmetry": 0.66}, "Ru": {"Vzz_1e21_V_per_m2": -1.42, "asymmetry": 0.99, "isotope": "101Ru", "quadrupole_coupling_size_MHz": 15.8, "highest_NQR_line_MHz": 4.19}, "O1": {"Vzz_1e21_V_per_m2": 6.09, "asymmetry": 0.14, "Vzz_axis": "towards a neighbouring Ru", "isotope": "17O", "quadrupole_coupling_size_MHz": 3.77, "highest_NQR_line_MHz": 1.13}, "O2": {"Vzz_1e21_V_per_m2": 5.22, "asymmetry": 0.43, "Vzz_axis": "towards a neighbouring Ru", "isotope": "17O", "quadrupole_coupling_size_MHz": 3.23, "highest_NQR_line_MHz": 0.939}, "O3": {"Vzz_1e21_V_per_m2": 5.95, "asymmetry": 0.45, "Vzz_axis": "towards a neighbouring Ru", "isotope": "17O", "quadrupole_coupling_size_MHz": 3.69, "highest_NQR_line_MHz": 1.07}}}, "ground_state": {"method": "r²SCAN", "program": "dft", "energy_above_hull_meV_per_atom": 57, "magnetic_order": "antiferromagnetic"}, "notes_on_the_results": {"notes": ["By Löwdin's projections, O1's p orbital along the axis of Vzz holds 1.54 electrons, and the two across it 1.69 each on average; O2's p orbital along the axis of Vzz holds 1.54 electrons, and the two across it 1.68 each on average; O3's p orbital along the axis of Vzz holds 1.54 electrons, and the two across it 1.69 each on average. These counts move charge from anions to cations, so they compare only between sites with like neighbours, and to about 0.03 electron. In our tests an imbalance of under 0.2 electron followed the gradient poorly.", "Where the asymmetry is near 1, Vzz's sign and axis say little.", "The remaining notes are on the crystal's structure and ground state.", "Without a U, the gap in r²SCAN of a compound with moments on an open d shell can be several times too narrow."]}, "run_times": {"this_property": ["r²SCAN single point with electric field gradients (20 atoms, 126 k-points, spin-polarised): 51 s on 16 vCPUs (Intel Xeon).", "r²SCAN single point (20 atoms, 126 k-points, spin-polarised): 65 s on 16 vCPUs (Intel Xeon).", "Together these used 31 vCPU-minutes."]}}